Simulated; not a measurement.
{"formula": "NaPu4Br10", "space_group": "I4/m", "property": "magnetic ground state among collinear orders", "method": {"name": "r²SCAN+U (U = 1 eV on Pu)", "program": "dft", "known_error": "Our tests don't give its error for the magnetic order of a compound of Np or Pu, and it can choose the wrong order, or give one to a crystal that really has none."}, "notes": ["The moments are spins alone, and a site's is that within a sphere whose radius is about 0.4 of its atom's shortest bond.", "The values with spin–orbit coupling rest on a further run, with no atom moved and the spins started along c. All the others leave it out. A small change in an actinide's spin doesn't show that the coupling matters little.", "The polarisation is averaged over about 0.1 eV.", "In our tests, r²SCAN+U put plutonium's dihalides, Pu₂Cl₅ and Pu₂Br₅ 40 to 110 meV per atom below mixtures of the metal and the trihalide. That is doubtful, since a study of the phase diagram of Pu and PuCl₃ found no lower chloride (Los Alamos report LADC-5728).", "The moments on plutonium are the spins alone, without the orbital moment, which opposes the spin and is usually as large or larger. The real moments on plutonium, and their order, may be quite different, and in many such metals they vanish. With five 5f electrons plutonium's real moment is about 1 μB at most, and with six it is zero, so a larger spin here doesn't mean a larger real moment."], "caution": "Some of these results are doubtful; see the notes after them.", "structure": {"cell": {"a": 11.499, "c": 7.273}, "sites": [["Na", "2a", 0, 0, 0], ["Pu", "8h", 0.2033, 0.3977, 0], ["Br", "4d", 0, 0.5, 0.25], ["Br", "16i", 0.0995, 0.2027, 0.2519]], "relaxed_in": "r²SCAN+U (U = 1 eV on Pu)", "starting_structure": "a calculated one from the Alexandria database"}, "values": {"magnetic_order": "ferromagnetic", "kind_of_order_is_decided_in_this_method": false, "net_moment_μB_per_formula_unit": 23.0, "magnetisation_T": 0.56, "site_moments_μB": {"Pu": 5.48}, "spin_polarisation_at_fermi_level_percent": 100, "whole_band_gap_of_the_insulating_spin_eV": 4.87, "with_spin_orbit": {"sizes_of_spin_moments_μB": {"Pu": 5.34}, "net_spin_moment_μB_per_formula_unit": 22.49}, "without_it_on_the_same_k_points": {"sizes_of_spin_moments_μB": {"Pu": 5.48}, "net_spin_moment_μB_per_formula_unit": 23.0}, "list_of_orders": [{"order": "parallel spins", "energy_meV_per_magnetic_atom": 0}, {"order": "spins opposed in 1/4 of the Pu–Pu pairs at 5.08 Å, 3/4 at 5.11 Å and none at 5.21 Å", "energy_meV_per_magnetic_atom": 3.9}, {"order": "spins opposed in 3/4 of the Pu–Pu pairs at 5.08 Å, 1/4 at 5.11 Å and none at 5.21 Å", "energy_meV_per_magnetic_atom": 5.7}, {"order": "spins opposed in none of the Pu–Pu pairs at 5.08 Å, half at 5.11 Å and 2/5 at 5.21 Å", "energy_meV_per_magnetic_atom": 5.9}, {"order": "spins opposed in all of the Pu–Pu pairs at 5.08 Å, all at 5.11 Å and none at 5.21 Å", "energy_meV_per_magnetic_atom": 9.8}]}, "ground_state": {"method": "r²SCAN+U", "program": "dft", "energy_above_hull_meV_per_atom": 0}, "notes_on_the_results": {"notes": ["By their coarse meshes of k-points, the list's energies can be several meV off.", "The magnetic order is undecided, since the lowest states are too close to rank with confidence. One of them has opposed spins and no net moment, and the values are for another.", "This is the lowest state found from 35 collinear starts. The list's distances and energies, per Pu, are from rougher runs with fewer k-points, on the structure relaxed from parallel spins. With the two compared states relaxed and with the full k-points, the best other state lies 3.8 meV per Pu higher. The list leaves out further states, from +6.0 up.", "In its magnetic order, a distortion strains the crystal by up to 0.7%, which is averaged out in the structure that is given. Before that averaging, half of Pu has 8 Br (4 at 3.12, 2 at 3.14 and 2 at 3.19 Å) and half has 8 Br at 3.11 to 3.19 Å.", "The electrons with a U may settle in several states, and this is the lowest that a search found in this cell.", "The ground state's Fermi level lies about 0.1 eV below a gap of about 0.8 eV, with 1 hole between them for every 15 atoms. It is a half-metal, with its gap in the minority spin.", "The crystal comes out as a metal with its U, which suits insulators: a U favours moments, and an order of charges or orbitals that would open a gap can be missed."]}}